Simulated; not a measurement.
{"formula": "ZrRhCu2", "space_group": "I4/mmm", "property": "phonon-limited electrical resistivity", "method": {"name": "Harmonic phonons and their coupling to the electrons by linear response in r²SCAN, without spin–orbit coupling, and then the Boltzmann equation, whose result our own script scales to the converged plasma energy", "program": "dft", "known_error": "In our tests it gave 0.35 to 1.6 times the measured resistivities of 37 compounds, and typically 0.85 times."}, "notes": ["Its metals are perfectly ordered here, and a real alloy of them may not be. The resistivity is the ordered model's. Scattering by disorder is left out, and can far outweigh the phonons', so the disordered alloy's may be many times higher.", "The mesh of phonons stands for a supercell 13 Å wide. The electrons' smearing of 0.4 eV, with which the phonons were calculated, can hide a weak charge-density wave. For the sums over the Fermi surface, the phonons and their coupling were interpolated onto a much denser mesh.", "The resistivity that is given without an axis is the inverse of the conductivity's mean over directions, the mean free path is a mean too, and the plasma energy a root mean square.", "In our tests on 20 superconductors, λ in r²SCAN was typically 1.5 times the value inferred from experiment."], "structure": {"cell": {"a": 3.745, "c": 8.239}, "sites": [["Zr", "2a", 0, 0, 0], ["Rh", "2b", 0, 0, 0.5], ["Cu", "4d", 0, 0.5, 0.25]], "relaxed_in": "r²SCAN", "starting_structure": "a calculated one from the Alexandria database"}, "values": {"resistivity_300K_microohm_cm": 12, "resistivity_by_axis_300K_microohm_cm": {"a": 11, "c": 19}, "resistivity_rise_300K_percent_per_K": 0.36, "resistivity_77K_microohm_cm": 2.0, "resistivity_of_8nm_wire_along_best_of_three_axes_300K_microohm_cm": 21, "current_weighted_mean_free_path_300K_nm": 15, "drude_lifetime_300K_fs": 18, "electronic_thermal_conductivity_by_wiedemann_franz_300K_W_per_m_K": 59, "plasma_energy_eV": 4.7, "plasma_energy_by_axis_eV": {"a": 5.1, "c": 3.8}, "root_mean_square_fermi_speed_1e6_m_per_s": 0.61, "states_of_both_spins_at_fermi_level_per_eV_per_atom": 0.34, "electron_phonon_coupling_lambda": 0.25, "transport_electron_phonon_coupling": 0.25, "phonon_energy_below_which_half_of_the_transport_coupling_lies_meV": 17, "phonon_energy_below_which_half_of_the_resistivity_at_77K_lies_meV": 13}, "ground_state": {"method": "r²SCAN", "program": "dft", "energy_above_hull_meV_per_atom": 2, "magnetic_order": "none"}, "notes_on_the_results": {"notes": ["In μΩ cm, the resistivity is 1207 times the transport coupling, λ_tr, over the square of the plasma energy in eV, times 0.96 for how fully 300 K excites the phonons, and times 0.98 for the rest: the current favours the states that scatter least, and the bands change within kT of the Fermi level. The rise with temperature and the value at 77 K are by Ziman's formula, which at 77 K lay 10 to 80% above the full Boltzmann equation in our tests.", "The wire is a square one along a, the best of three directions at right angles, whose walls scatter every electron diffusely. Wires in other directions may differ: in our two tests on cubic metals, they gave up to 7% more in NiAl, and about twice as much in ReO₃.", "The mean free path isn't scaled to the converged plasma energy, and its convergence with the mesh for the Fermi surface wasn't checked. With an eighth of the points on the mesh for the Fermi surface, the resistivity comes out within 1%, and the wire's differs by under 1%. The full mesh's density of states is within 3% of the converged one. There were 2 runs, in which the phonons' mesh, the k-points and the Fermi surface's mesh stood for supercells of the following widths. At 11, 34 and 82 Å, the softest phonons depended much on their interpolation, and λ was 0.25. The run at 13, 27 and 107 Å gave this result. At q = (0.5, 0, 0.5) in the reciprocal axes of the cell that is given, where a distortion would double the primitive cell, the phonons are merely interpolated, so an instability there could be missed."]}, "run_times": {"this_property": ["r²SCAN single point (4 atoms, 147 k-points): 5 s on 4 vCPUs (Intel Xeon).", "r²SCAN relaxation (4 atoms, 600 k-points, 4 steps): 10 s on 4 vCPUs (Intel Xeon).", "r²SCAN relaxation (4 atoms, 3,888 k-points, 4 steps): 7 s on 16 vCPUs (Intel Xeon).", "r²SCAN DFPT electron–phonon coupling with its ground state, Boltzmann resistivity and Eliashberg equations, 2 runs (4 atoms): 24 min (9×9×9 k-mesh, 3×3×3 q-mesh, 22×22×22 fine k- and q-mesh) and 97 min (256 k-points, 32-point q-mesh, 16,384-point fine k- and q-mesh) on 16 vCPUs (Intel Xeon).", "Together these used 32 vCPU-hours."]}}